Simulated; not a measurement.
{"title": "HF adding across the Si–N back bond of (*NH)₂(*O)SiF, with a second HF as the proton's relay, on α-cristobalite SiO₂(101) with 4.9 single silanols per nm²", "sort": "addition across a back bond", "process": "chemical etching, by neutral molecules or atoms in a vacuum, with no ions, light or solvent", "equation": "(*NH)₂(*O)SiF + HF(g) + HF(g) → (*NH)(*O)SiF₂···*NH₂ + HF(g)", "notation": "A star marks an atom that is bound to the rest of the solid, a dot a dangling bond, and (g) one molecule or atom in the gas.", "surface": "α-cristobalite SiO₂(101) with 4.9 single silanols per nm². NH took the place of two of the O atoms that bind the reacting atom to the solid. On the reacting Si atom, F took the place of OH.", "molecules": ["HF, hydrogen fluoride"], "series": [{"series": "A molecule breaks one of a surface atom's bonds (the etchant: HF; the surface: α-cristobalite SiO₂(101) with 4.9 single silanols per nm²; the site: 1; the bond: to *NH (a back bond); the atom's end groups: F; the atom's bonds to the solid: 3; the atom's replaced neighbours: 2 NH)", "what_changes": "the proton's relay", "here": "HF"}, {"series": "A molecule breaks one of a surface atom's bonds (the etchant: HF; the proton's relay: HF; the surface: α-cristobalite SiO₂(101) with 4.9 single silanols per nm²; the site: 1; the atom's end groups: F; the atom's bonds to the solid: 3; the atom's replaced neighbours: 2 NH; the kind of bond: one to the solid)", "what_changes": "the bond", "here": "to *NH (a back bond)"}, {"series": "A molecule breaks one of a surface atom's bonds (the etchant: HF; the proton's relay: HF; the surface: α-cristobalite SiO₂(101) with 4.9 single silanols per nm²; the site: 1; the atom's end groups: F; the atom's bonds to the solid: 3; the kind of bond: one to the solid)", "what_changes": "the atom's replaced neighbours, and where an atom has unlike bonds the one that breaks", "here": "2 NH, bond to *NH (a back bond)"}], "method": {"slab": "The slab was cut from the bulk crystal, with two sheets of tetrahedra. Its lowest layers are held at the bulk's places, and their cut bonds are capped with H. Its top was annealed with the learned potential PET-MAD-S 1.6, and r²SCAN+rVV10 then chose among several forms. For this record DFT relaxed all but the 40 held atoms of the slab's 113 (Si₃₂N₂H₁₇O₆₁F), in a periodic cell of 12.86 by 12.86 Å at 99° (1.63 nm²) that is 25 Å high.", "dft": "Plane-wave PAW DFT, with a cutoff of 570 eV (around which the plane waves fade out), the Γ point alone, Gaussian smearing of 0.01 eV and a dipole correction. Each gas is one molecule in a box, at the same cutoff. Structures were converged on r²SCAN+rVV10's own forces, to 0.03 eV/Å unless a doubt says otherwise, by our optimiser, in which a learned potential only chooses the next point. Each energy is then a single point with a search for lower electronic states, magnetic ones included. The values in HSE06-D3(BJ), rev-vdW-DF2, RPBE and ωB97M-V are such single points on r²SCAN+rVV10's structures, and not those methods' own minima or saddles. RPBE has no dispersion term, so can put a state that dispersion binds, as it does a large adsorbed molecule, far too high.", "search": "Paths were searched with the potential PET-MAD (PET-MAD-S 1.6, learned from r²SCAN without spin), with D3(BJ) added. From 2 choices of reacting atoms it relaxed 175 poses with the bonds half made, tried to climb from 28 of them to saddles, and drove the bonds from 16 other starts, and found 36 paths, repeats included. 6 of the lowest paths were then tried in DFT. The record gives one that runs downhill from the gas if there is one, and otherwise the lowest, preferring those without side reactions. Each saddle has a negative curvature in DFT, and was followed down on both sides. A lower path, or another reaction altogether, may exist. Any barrier between the gas and the path's start wasn't searched for in DFT. Beside those counts, a second search from 32 new starts, with another learned potential, offered DFT two further paths. The lowest product was also sought by a second search, from new starts. Adsorbed forms were then sought again, by 236 relaxations on PET-MAD, this time also keeping those in which a proton passes to a base. DFT relaxed none of the new forms. DFT also relaxed an adsorbed form that an earlier search had met on this surface, for this step or another. That gave the adsorbed complex.", "clusters": "A value “on a cluster” is the slab's in ωB97M-V, plus the named method's less ωB97M-V's on H9F3N2OSi2, which is cut from each structure around the reacting atoms, with H on its 5 cut bonds. A gas is its own cluster. Those runs are the DFT code's, all-electron and scalar-relativistic, with the functionals in x2c-TZVPPall with added diffuse functions, and with no counterpoise correction. CCSD(T) is on restricted Hartree–Fock orbitals, with a frozen core and frozen natural orbitals, in x2c-TZVPPall, and MP2 adds the step to x2c-QZVPPall with diffuse functions, without extrapolating. Whatever the cluster leaves out, such as most of a molecule's binding by dispersion, stays the hybrid's. As a test of the cut, the change from r²SCAN+rVV10 to ωB97M-V in the reaction energy differs by 0.01 eV between cluster and slab, or 4% of that value. The lowest product has a cluster of its own, around its reacting atoms and any other changed bonds, which is cut from the surface before the step too. No test of that cut is given.", "zero_point_terms": "They are harmonic, from the vibrations of 12 atoms at and around the reacting bonds, with all the others held.", "warnings": "The optimiser's points go through the program's interface for dynamics, which can warn of a trajectory's energy whenever the search jumps to an unrelated structure. A real change of electronic state at a given structure shows against its single point, and is then listed as a doubt."}, "known_errors": ["Where 17 saddles from the same search were set against experiments, mostly for small molecules on silicon and metals, r²SCAN+rVV10's energy from the gas was off by 0.38 eV on average (70% of their mean size), and too low in 16. Against seven measured activation energies of eliminations from silanes, halodisilanes and germanes in the gas, r²SCAN+rVV10 with zero-point terms was off by 0.18 eV on average (8%), and missed our mark on the changes between like reactions (0.28 eV off, or about 100% of their mean size). On those molecules ωB97M-V (7%) and CCSD(T) (5%) met our marks. The highest step of one atom's removal didn't predict the measured activation energies of eight whole etches of Si and SiO₂, and missed our mark. Three of those, all by halogens or their atoms, had a stage for which no path to a stable product was found, and the other five were off by 0.8 eV on average (about 80%).", "In a random 44 steps with a whole barrier, a harder search from another seed moved that by a mean 0.04 eV (3%), and lowered no highest saddle by over 0.05 eV, but in two it found only a barrier 0.3 or 0.5 eV (5 or 48%) higher. Of eight with a partial or stray path, it lowered one by 1.05 eV (75% of those barriers' mean). Of 11 with no barrier, it gave a saddle in one. ", "Energies are electronic ones, extrapolated to no smearing, with no zero-point, thermal or entropy terms and no spin–orbit coupling. They hold for this slab and coverage, and the slab's size wasn't varied for this case.", "A lower adsorbed form may still lie nearby. "], "doubts": ["Some of these results are doubtful; see the notes after them."], "reacting_bonds": {"mechanism_searched": "The reacting Si atom gains F, and its N gains H. The proton goes by way of a second HF, which takes it and gives up one of its own. The learned potential found no product in which those two stay apart, so they may keep a dative bond (···).", "site_and_mechanism": "by a relay", "bonds_to_form": ["Si81–F114", "F116–H115", "N85–H117"], "bonds_to_break": ["F114–H115", "F116–H117"], "bonds_free_to_break_or_stay": ["Si81–N85"]}, "outcome": "One saddle was found on the path. The step's largest rise is from the adsorbed complex to the products apart.", "values": [{"quantity": "barrier, for a later part of the step", "definition": "The energy of the saddle less that of the adsorbed complex. The path itself starts 0.29 eV above the latter, and no barrier between those two was calculated.", "eV": {"r²SCAN+rVV10": 0.69, "CCSD(T) on a cluster": 0.87, "HSE06-D3(BJ)": 0.79, "rev-vdW-DF2": 0.67, "RPBE": 0.66, "ωB97M-V": 0.75}, "agreement": "The slab's 4 methods with dispersion span 0.12 eV, or 17% of r²SCAN+rVV10's value.", "zero_point_term_to_add_eV": {"r²SCAN+rVV10": 0.01}}, {"quantity": "saddle's energy from the gas, for a later part of the step", "definition": "The energy of the saddle less that of the reactants apart. It's negative where the saddle lies below the gas's level.", "eV": {"r²SCAN+rVV10": -0.73, "CCSD(T) on a cluster": -0.34, "HSE06-D3(BJ)": -0.52, "rev-vdW-DF2": -0.64, "RPBE": -0.08, "ωB97M-V": -0.49}, "agreement": "The slab's 4 methods with dispersion agree on the sign, and span 0.24 eV, or 33% of r²SCAN+rVV10's value. RPBE, without dispersion, has the same sign as r²SCAN+rVV10.", "zero_point_term_to_add_eV": {"r²SCAN+rVV10": 0.17}}, {"quantity": "reverse barrier, for a part of the step", "definition": "The energy of the saddle less that of the path's end.", "eV": {"r²SCAN+rVV10": 0.34, "CCSD(T) on a cluster": 0.48, "HSE06-D3(BJ)": 0.37, "rev-vdW-DF2": 0.28, "RPBE": 0.28, "ωB97M-V": 0.41}, "agreement": "The slab's 4 methods with dispersion span 0.13 eV, or 38% of r²SCAN+rVV10's value.", "zero_point_term_to_add_eV": {"r²SCAN+rVV10": -0.08}}, {"quantity": "largest rise", "definition": "Each method's own largest rise from one state to a later one, between the reactants and the products, among the states that it calculated. In r²SCAN+rVV10 it's from the adsorbed complex to the products apart. In r²SCAN+rVV10 its surface after the step lies 0.22 eV above the lowest product found, so a better way to the gas may need up to that much less.", "eV": {"r²SCAN+rVV10": 1.03, "CCSD(T) on a cluster": 0.98, "HSE06-D3(BJ)": 1.03, "rev-vdW-DF2": 1.01, "RPBE": 0.74, "ωB97M-V": 0.95}, "agreement": "The slab's 4 methods with dispersion span 0.08 eV, or 8% of r²SCAN+rVV10's value.", "zero_point_term_to_add_eV": {"r²SCAN+rVV10": 0.01}}, {"quantity": "adsorption energy", "definition": "The energy of the adsorbed complex less that of the reactants apart. It's negative where the gas binds, before it reacts. Only places near the reacting sites were searched.", "eV": {"r²SCAN+rVV10": -1.42, "CCSD(T) on a cluster": -1.21, "HSE06-D3(BJ)": -1.31, "rev-vdW-DF2": -1.31, "RPBE": -0.74, "ωB97M-V": -1.24}, "agreement": "The slab's 4 methods with dispersion agree on the sign, and span 0.18 eV, or 13% of r²SCAN+rVV10's value. RPBE, without dispersion, has the same sign as r²SCAN+rVV10.", "zero_point_term_to_add_eV": {"r²SCAN+rVV10": 0.16}}, {"quantity": "reaction energy", "definition": "The energy of the products apart less that of the reactants apart. It's negative where the step releases energy. The surface after was relaxed from this path's end, and may not be in its lowest form.", "eV": {"r²SCAN+rVV10": -0.39, "CCSD(T) on a cluster": -0.23, "HSE06-D3(BJ)": -0.28, "rev-vdW-DF2": -0.3, "RPBE": 0.0, "ωB97M-V": -0.29}, "agreement": "The slab's 4 methods with dispersion agree on the sign, and span 0.11 eV, or 28% of r²SCAN+rVV10's value.", "zero_point_term_to_add_eV": {"r²SCAN+rVV10": 0.18}}, {"quantity": "reaction energy to the lowest product found", "definition": "The same equation's energy, to the lowest product of a separate search over sites and conformers, which a learned potential proposed and DFT relaxed. No path to that product was calculated. This case's series take this value. Its route or site: by a relay. In it Si81 is bonded to F114, O57, F113, N78 and N85; N85 is bonded to H117, H111, Si61 and Si81; F114 is bonded to Si81; H117 is bonded to N85.", "eV": {"r²SCAN+rVV10": -0.61, "CCSD(T) on a cluster": -0.45, "HSE06-D3(BJ)": -0.43, "rev-vdW-DF2": -0.41, "RPBE": 0.03, "ωB97M-V": -0.5}, "agreement": "The slab's 4 methods with dispersion agree on the sign, and span 0.20 eV, or 33% of r²SCAN+rVV10's value."}, {"quantity": "reaction energy before anything leaves", "definition": "The energy of the path's end less that of the reactants apart.", "eV": {"r²SCAN+rVV10": -1.07, "CCSD(T) on a cluster": -0.82, "HSE06-D3(BJ)": -0.89, "rev-vdW-DF2": -0.92, "RPBE": -0.36, "ωB97M-V": -0.9}, "agreement": "The slab's 4 methods with dispersion agree on the sign, and span 0.18 eV, or 17% of r²SCAN+rVV10's value. RPBE, without dispersion, has the same sign as r²SCAN+rVV10.", "zero_point_term_to_add_eV": {"r²SCAN+rVV10": 0.25}}, {"quantity": "desorption energy of what leaves", "definition": "The energy of the products apart less that of the path's end. It includes the surface's relaxation afterwards, and no barrier to it was searched for. In r²SCAN+rVV10 its surface after the step lies 0.22 eV above the lowest product found, so a better way to the gas may need up to that much less.", "eV": {"r²SCAN+rVV10": 0.68, "CCSD(T) on a cluster": 0.59, "HSE06-D3(BJ)": 0.61, "rev-vdW-DF2": 0.62, "RPBE": 0.36, "ωB97M-V": 0.62}, "agreement": "The slab's 4 methods with dispersion agree on the sign, and span 0.07 eV, or 10% of r²SCAN+rVV10's value. RPBE, without dispersion, has the same sign as r²SCAN+rVV10.", "zero_point_term_to_add_eV": {"r²SCAN+rVV10": -0.08}}], "notes": ["No rate is given, since the barrier or the vibrations that were calculated don't support one."], "states": {"about": "All of these are r²SCAN+rVV10's, unless a key names another method. An atom's number is its place in the cell, and a bonded neighbour is any atom within about 1.3 times the sum of the covalent radii, which at a saddle can be a mere contact. Energies count from the surface before the step, with any arriving gas far away. An imaginary wavenumber is from DFT's curvature along a direction that the optimiser's model gave, so its size is a lower limit. Stiff vibrations are the harmonic ones above 1300 cm⁻¹, of the atoms around the reacting bonds alone. A slab's gap and edges are those of the whole thin slab at its k-points, surface states and underside included, so they aren't the material's own. Where a molecule has no bound empty level, its LUMO is a state of its box. The dipole is the whole cell's, and is positive where its positive end is on top.", "in_order": [{"state": "the surface before the step", "is": "a minimum", "lengths_Å": {"Si81–N85": 1.7}, "stiff_vibrations_per_cm": [3516, 3544], "bonded_neighbours_Å": {"Si81": "F113 1.59, O57 1.62, N78 1.70, N85 1.70", "N85": "H111 1.01, Si81 1.70, Si61 1.70"}, "bader_charges_e": {"Si81": 3.31, "N85": -2.0}, "gap_eV": {"r²SCAN+rVV10": 5.86, "HSE06-D3(BJ)": 6.77}, "band_edges_from_the_vacuum_eV": {"r²SCAN+rVV10": {"highest_filled": -7.32, "lowest_empty": -1.46}, "HSE06-D3(BJ)": {"highest_filled": -8.08, "lowest_empty": -1.31}}, "dipole_e_Å": 0.06, "angles_deg": {"Si81–N85–Si61": 132}}, {"state": "the first arriving gas", "is": "a molecule of HF", "lengths_Å": {"F114–H115": 0.92}, "stiff_vibrations_per_cm": [4095], "bonded_neighbours_Å": {"F114": "H115 0.92", "H115": "F114 0.92"}, "bader_charges_e": {"F114": -0.72, "H115": 0.72}, "homo_lumo_gap_eV": {"r²SCAN+rVV10": 9.73, "HSE06-D3(BJ)": 10.74}}, {"state": "the second arriving gas", "is": "a molecule of HF", "lengths_Å": {"F116–H117": 0.92}, "stiff_vibrations_per_cm": [4095], "bonded_neighbours_Å": {"F116": "H117 0.92", "H117": "F116 0.92"}, "bader_charges_e": {"F116": -0.72, "H117": 0.72}, "homo_lumo_gap_eV": {"r²SCAN+rVV10": 9.73, "HSE06-D3(BJ)": 10.74}}, {"state": "the adsorbed complex", "is": "a minimum off the path, the lowest that was found with the gas whole, which may lie at another site", "energy_eV": -1.42, "lengths_Å": {"F116–H115": 3.4, "F114–H115": 0.97, "F116–H117": 0.96, "H115–O98": 1.51, "H117–O97": 1.58}, "stiff_vibrations_per_cm": [3005, 3236, 3537, 3547], "bonded_neighbours_Å": {"O97": "H101 0.97, Si73 1.65", "O98": "H102 0.98, Si74 1.64", "F114": "H115 0.97", "H115": "F114 0.97", "F116": "H117 0.96", "H117": "F116 0.96"}, "bader_charges_e": {"O97": -1.44, "O98": -1.47, "F114": -0.78, "H115": 0.74, "F116": -0.77, "H117": 0.75, "sum over the atoms from the gas": -0.06}, "gap_eV": {"r²SCAN+rVV10": 5.78, "HSE06-D3(BJ)": 6.74}, "dipole_e_Å": -0.26}, {"state": "the path's start", "is": "a minimum", "energy_eV": -1.13, "lengths_Å": {"Si81–F114": 3.52, "F116–H115": 1.34, "N85–H117": 1.15, "F114–H115": 1.01, "F116–H117": 1.34, "Si81–N85": 1.79}}, {"state": "the saddle", "is": "a saddle", "energy_eV": -0.73, "lengths_Å": {"Si81–F114": 2.32, "F116–H115": 1.16, "N85–H117": 1.06, "F114–H115": 1.12, "F116–H117": 1.64, "Si81–N85": 1.83}, "angles_deg": {"H115–F114–Si81": 114, "N85–Si81–F114": 80, "F114–H115–F116": 164, "H117–F116–H115": 75, "F116–H117–N85": 166, "Si81–N85–H117": 111}, "imaginary_wavenumber_per_cm": 163, "stiff_vibrations_per_cm": [1428, 1551, 1591, 2885, 3385, 3521], "bonded_neighbours_Å": {"Si81": "F113 1.59, O57 1.64, N78 1.68, N85 1.83", "N85": "H111 1.03, H117 1.06, Si61 1.82, Si81 1.83", "F114": "H115 1.12", "H115": "F114 1.12, F116 1.16", "F116": "H115 1.16", "H117": "N85 1.06"}, "bader_charges_e": {"Si81": 3.29, "N85": -1.77, "F114": -0.8, "H115": 0.72, "F116": -0.79, "H117": 0.53}, "gap_eV": {"r²SCAN+rVV10": 6.27, "HSE06-D3(BJ)": 7.24}, "dipole_e_Å": -0.35}, {"state": "the path's end", "is": "a minimum", "energy_eV": -1.07, "lengths_Å": {"Si81–F114": 1.75, "F116–H115": 0.96, "N85–H117": 1.02, "F114–H115": 1.5, "F116–H117": 2.35, "Si81–N85": 1.9}, "stiff_vibrations_per_cm": [1311, 1594, 3278, 3307, 3422, 3544], "bonded_neighbours_Å": {"Si81": "F113 1.63, F114 1.75, O57 1.70, N78 1.71, N85 1.90", "N85": "H117 1.02, H111 1.03, Si61 1.81, Si81 1.90", "F114": "Si81 1.75", "H115": "F116 0.96", "F116": "H115 0.96", "H117": "N85 1.02"}, "bader_charges_e": {"Si81": 3.32, "N85": -1.68, "F114": -0.86, "H115": 0.76, "F116": -0.79, "H117": 0.44}, "gap_eV": {"r²SCAN+rVV10": 6.0, "HSE06-D3(BJ)": 6.93}, "dipole_e_Å": -0.12}, {"state": "the surface after the step", "is": "a minimum", "lengths_Å": {"Si81–F114": 1.68, "N85–H117": 1.02, "Si81–N85": 1.92}, "stiff_vibrations_per_cm": [1595, 3294, 3451, 3540], "bonded_neighbours_Å": {"Si81": "F113 1.64, F114 1.68, N78 1.71, N85 1.92, O57 1.71", "N85": "H117 1.02, H111 1.03, Si61 1.80, Si81 1.92", "F114": "Si81 1.68", "H117": "N85 1.02"}, "bader_charges_e": {"Si81": 3.32, "N85": -1.67, "F114": -0.88, "H117": 0.44}, "gap_eV": {"r²SCAN+rVV10": 5.75, "HSE06-D3(BJ)": 6.64}, "band_edges_from_the_vacuum_eV": {"r²SCAN+rVV10": {"highest_filled": -7.26, "lowest_empty": -1.51}, "HSE06-D3(BJ)": {"highest_filled": -8.02, "lowest_empty": -1.38}}, "dipole_e_Å": 0.03}, {"state": "the leaving gas", "is": "a molecule of HF", "lengths_Å": {"F116–H115": 0.92}, "stiff_vibrations_per_cm": [4092], "bonded_neighbours_Å": {"H115": "F116 0.92", "F116": "H115 0.92"}, "bader_charges_e": {"H115": 0.72, "F116": -0.72}, "homo_lumo_gap_eV": {"r²SCAN+rVV10": 9.74, "HSE06-D3(BJ)": 10.74}}]}, "structures": {"about": "Positions in Å of the reacting groups and the atoms that hold them, with the vacuum along +z. The minima and saddles are r²SCAN+rVV10's. The slab is periodic in its plane, so two bonded atoms may be printed a cell apart.", "the path's start": "O57 5.36 11.16 11.59; Si61 7.53 14.07 11.78; N78 3.80 13.17 12.52; Si81 5.13 12.20 12.78; N85 6.57 13.24 13.06; H111 7.24 12.69 13.60; F113 5.07 11.40 14.15; F114 3.61 14.36 15.12; H115 4.54 14.72 14.96; F116 5.79 15.03 14.60; H117 6.22 14.06 13.78", "the saddle": "O57 5.38 11.24 11.65; Si61 7.56 14.01 11.74; N78 3.85 13.21 12.50; Si81 5.13 12.22 12.94; N85 6.75 13.06 13.06; H111 7.41 12.32 13.28; F113 5.06 11.14 14.11; F114 4.77 13.51 14.82; H115 5.55 14.30 14.99; F116 6.50 14.96 14.93; H117 6.76 13.73 13.87", "the path's end": "O57 5.40 11.26 11.69; Si61 7.58 13.95 11.71; N78 3.89 13.17 12.53; Si81 5.15 12.17 13.10; N85 6.93 12.83 12.98; H111 7.49 11.97 12.87; F113 4.98 10.84 14.03; F114 5.13 13.07 14.60; H115 5.82 14.32 15.06; F116 6.45 15.02 15.21; H117 7.21 13.24 13.87"}, "notes_on_the_results": {"doubts": ["At the path's start F116–H117 parted already. No saddle was located for that, and one may lie higher."]}, "run_times": ["relaxations with the learned potential PET-MAD and D3(BJ) (113 atoms): 68 s on 8 vCPUs (AMD EPYC).", "r²SCAN+rVV10 relaxation, with the learned potential PET-MAD choosing the steps, 16 runs (113 to 117 atoms): 42 to 182 s each on 16 vCPUs (AMD EPYC, AMD EPYC 9755, Intel Xeon, Intel Xeon 6975P-C).", "r²SCAN+rVV10 single point, with a search for lower electronic states, 19 runs (113 to 117 atoms): 53 to 300 s each on 16 vCPUs (AMD EPYC, AMD EPYC 9755, Intel Xeon).", "search for the lowest product with the learned potential PET-MAD and D3(BJ), 3 runs (115 to 117 atoms): 245 to 765 s each on 16 vCPUs (AMD EPYC, Intel Xeon).", "search for the step's paths with the learned potential PET-MAD and D3(BJ) (117 atoms): 3,631 s on 16 vCPUs (Intel Xeon).", "starts for a second search with the learned potential PET-MAD and D3(BJ) (117 atoms): 238 s on 8 vCPUs (Intel Xeon).", "searches for saddles and their ends with a learned potential, and not DFT (117 atoms): 78 s on one shared H100.", "single points on a second search's paths with the learned potential PET-MAD and D3(BJ) (117 atoms): 319 s on 4 vCPUs (Intel Xeon).", "r²SCAN+rVV10 relaxation of a molecule in the DFT code, with the learned potential PET-MAD choosing the steps, 2 runs (2 atoms): 11 to 26 s each on 8 vCPUs (AMD EPYC, AMD EPYC 9755).", "r²SCAN+rVV10 single point of a molecule in the DFT code, with a search for lower electronic states, 2 runs (2 atoms): 17 to 29 s each on 8 vCPUs (AMD EPYC, AMD EPYC 9755).", "r²SCAN+rVV10 search for saddles and their ends in the DFT code, with the learned potential PET-MAD choosing the steps (117 atoms): 2,257 s on 16 vCPUs (Intel Xeon).", "first guesses at the step's saddles with the learned potential PET-MAD and D3(BJ) (115 atoms): 278 s on 16 vCPUs (AMD EPYC).", "relaxations with a learned potential, and not DFT (115 atoms): 65 s on one shared H100.", "checks of the proposed structures with the learned potential PET-MAD and D3(BJ) (115 atoms): 24 s on 8 vCPUs (AMD EPYC).", "rev-vdW-DF2 single point, with a search for lower electronic states, 2 runs (113 to 115 atoms): 92 to 151 s each on 16 vCPUs (Intel Xeon).", "RPBE single point, with a search for lower electronic states, 2 runs (113 to 115 atoms): 27 to 78 s each on 16 vCPUs (AMD EPYC, Intel Xeon Platinum 8488C).", "HSE06-D3(BJ) single point, with a search for lower electronic states, 2 runs (113 to 115 atoms): 349 to 1,456 s each on 16 vCPUs (Intel Xeon).", "ωB97M-V single point, with a search for lower electronic states, 2 runs (113 to 115 atoms): 1,173 to 1,235 s each on 16 vCPUs (Intel Xeon).", "rev-vdW-DF2 single point of a molecule in the DFT code, with a search for lower electronic states, 2 runs (2 atoms): 9 to 19 s each on 8 vCPUs (AMD EPYC, AMD EPYC 9755).", "RPBE single point of a molecule in the DFT code, with a search for lower electronic states, 2 runs (2 atoms): 6 to 10 s each on 8 vCPUs (AMD EPYC, AMD EPYC 9755).", "HSE06-D3(BJ) single point of a molecule in the DFT code, with a search for lower electronic states, 2 runs (2 atoms): 12 to 20 s each on 8 vCPUs (AMD EPYC, AMD EPYC 9755).", "ωB97M-V single point of a molecule in the DFT code, with a search for lower electronic states, 2 runs (2 atoms): 30 to 77 s each on 8 vCPUs (AMD EPYC, AMD EPYC 9755).", "rev-vdW-DF2 single points on 4 structures in the DFT code, with a search for lower electronic states (117 atoms): 329 s on 16 vCPUs (AMD EPYC 9755).", "RPBE single points on 4 structures in the DFT code, with a search for lower electronic states (117 atoms): 259 s on 16 vCPUs (AMD EPYC 9755).", "HSE06-D3(BJ) single points on 4 structures in the DFT code, with a search for lower electronic states (117 atoms): 60 s on one H100.", "ωB97M-V single points on 4 structures in the DFT code, with a search for lower electronic states (117 atoms): 128 s on one H100.", "r²SCAN+rVV10 force constants by finite differences in the DFT code, 5 runs (113 to 117 atoms): 897 to 1,386 s each on 16 vCPUs (AMD EPYC 9755, Intel Xeon).", "r²SCAN+rVV10 force constants by finite differences in the DFT code, 2 runs (2 atoms): 25 to 56 s each on 8 vCPUs (AMD EPYC, AMD EPYC 9755).", "search for adsorbed complexes with the learned potential PET-MAD and D3(BJ), 2 runs (117 atoms): 640 to 746 s each on 16 vCPUs (Intel Xeon).", "single points of a molecule or a capped cluster in HSE06-D3(BJ), ωB97M-V, r²SCAN+rVV10, in a triple-zeta basis, in the DFT code, 8 runs (2 to 17 atoms): 3 to 20 s each on 8 vCPUs (AMD EPYC, AMD EPYC 9755, Intel Xeon).", "CCSD(T) of a molecule or a capped cluster in a triple-zeta basis, with MP2 in a quadruple-zeta one, in the DFT code, 6 runs (13 to 17 atoms): 19 to 125 s each on 16 vCPUs (AMD EPYC, AMD EPYC 9755, AMD EPYC 9R45, Intel Xeon, Intel Xeon 6975P-C, Intel Xeon Platinum 8259CL).", "CCSD(T) of a molecule or a capped cluster in a triple-zeta basis, with MP2 in a quadruple-zeta one, in the DFT code, 2 runs (2 atoms): 4 s each on 8 vCPUs (AMD EPYC, AMD EPYC 9755)."]}